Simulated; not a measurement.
{"formula": "AgGaTeSe", "space_group": "Cc", "property": "point defect", "of": {"defect": "Si on Ga's site"}, "method": {"name": "r²SCAN+rVV10 supercell at one k-point, searched from several starting structures in PBEsol, corrected for its size, and set against HSE06's band edges", "program": "VASP 6.6.1, with our DFT code for the band edges and the permittivity, and pydefect 0.10.1 for the correction", "known_error": "Twenty donors' levels were 0.15 eV from measured ones on average, but the seven deeper than 0.1 eV were 0.4 off and the worst 1.4; formation energies were 0.5 eV off for Schottky and Frenkel pairs, nearly all in halides, and a like calculation of neutral oxygen vacancies was 0.8 eV off."}, "notes": ["Charges from +1 to −1 were calculated, in a supercell of 48 atoms whose images lie 11.2 Å apart. There, at one mean-value k-point, away from Γ, VASP relaxed twelve defect structures with PBEsol, and then, with r²SCAN+rVV10, the best at each charge that the defect held. A relaxation stops, often at its first step in the second functional, once it is predicted to gain under 4 meV more in the first or 8 meV in the second, and that gain is counted. One that runs out of steps may have up to 50 meV left. The size correction (after Kumagai and Oba) uses a static permittivity of 11.2 to 11.7 by axis.", "The remaining notes are on the crystal's structure and ground state.", "r²SCAN+rVV10 puts Cu's and Ag's filled d levels too high, so such a compound's gap is typically 0.6 to 1.1 eV too narrow, and can close."], "caution": "Some of these results are doubtful; see the notes after them.", "values": {"host_band_gap_eV": 1.29, "stable_charges": [1, -1], "further_charges_may_be_stable": true, "transition_levels": [{"charges": "+1/-1", "above_valence_band_eV": 1.19, "below_conduction_band_eV": 0.1}], "formation_energy_with_fermi_level_at_valence_band_top_eV": {"+1": 0.06, "-1": 2.45}, "formation_energy_with_fermi_level_in_mid_gap_eV": 0.71, "growth_for_these_energies": {"favours_the_defect": "most", "chemical_potentials_from_elements_at_0_K_eV": {"Si": -0.2, "Ga": -0.72}, "in_equilibrium_with": ["the phases into which the crystal would decompose, in its place", "elemental Ag", "solid Ag₂Te from the Materials Project", "solid Ga₂Se₃ from the Materials Project", "solid AgGaTe₂ from the Materials Project", "solid AgGaSiSe₄ from our own calculations"]}}, "structure": {"cell": {"a": 8.706, "b": 8.704, "c": 7.113, "beta": 126.12}, "sites": [["Ag", "4a", 0, 0.135, 0], ["Ga", "4a", 0.0229, 0.3848, 0.4991], ["Te", "4a", 0.152, 0.1351, 0.7505], ["Se", "4a", 0.1268, 0.3899, 0.2485]], "relaxed_in": "r²SCAN+rVV10", "starting_structure": "a calculated one from the Open Quantum Materials Database"}, "ground_state": {"method": "r²SCAN+rVV10", "program": "our DFT code", "energy_above_hull_meV_per_atom": 12, "magnetic_order": "none"}, "notes_on_the_results": {"notes": ["Aligned by the mean electrostatic potential, HSE06's valence-band top lies 0.30 eV below r²SCAN+rVV10's, and its conduction-band bottom 0.24 eV above r²SCAN+rVV10's, whose gap is 0.75 eV with the supercell's settings. These values leave out spin–orbit coupling, which narrows the ground state's gap by 0.09 eV. Unless it is said below, a deep level stays put while those edges move, so its depth changes by that edge's shift.", "The level (+1/−1) takes more than one electron at once, but there the charge 0 lies 0.09 eV higher by a hydrogen-like estimate, so near that a negative U isn't shown.", "At a charge of +1, it has 2 Se at 2.33 Å and 2 Te at 2.54 Å, where Ga had 2 Se at 2.43 Å and 2 Te at 2.61 Å. At a charge of −1, it has 1 Se at 2.33 Å, 1 Ag at 2.45 Å and 2 Te at 2.65 Å, where Ga had 2 Se at 2.43 Å and 2 Te at 2.61 Å (of which 1 Se is now 3.91 Å away), and lies 1.7 Å off the site, and one Se atom has moved 1.1 Å off its site.", "These energies put the crystal 12 meV per atom above its competing phases of other formulas, which is within the functional's error, so it is taken as level with them, which narrows the chemical potentials' range or fixes them.", "The level (+1/−1) lies so near the conduction-band bottom that the charge −1 may not be stable. Only the nearest neighbours are listed, so longer bonds may be left out."]}, "run_times": {"this_property": ["Our DFT code, r²SCAN single point, 2 runs (8 atoms): 15 s (48 k-points) and 31 s (180 k-points) on 4 vCPUs (AMD EPYC).", "Our DFT code, r²SCAN single point with band energies (8 atoms, 5×5×5 k-mesh, bands at 171 k-points): 18 s on 16 vCPUs (AMD EPYC).", "Our DFT code, r²SCAN single point with band energies, 2 runs (8 atoms): 15 s (80 k-points, bands at 4 k-points) and 20 s (5×5×5 k-mesh, bands at 5 k-points) on 4 vCPUs (AMD EPYC).", "Our DFT code, HSE06 single point with band energies (8 atoms, 75 k-points, bands at 1 k-point): 1.8 min on 16 vCPUs (AMD EPYC).", "Our DFT code, HSE06 single point (8 atoms, 75 k-points): 94 s on 16 vCPUs (AMD EPYC).", "Our DFT code, r²SCAN DFPT Γ-point phonons, permittivity and Born charges with their ground state (8 atoms, 5×5×5 k-mesh, 294-point k-mesh for the density and further k-points of its own for the field's response): 3.2 min on 16 vCPUs (AMD EPYC).", "pydefect, finite-size charge corrections, 17 runs: 2 to 3 s each on 4 vCPUs, summing to 38 s.", "Its runs, timed or not, include those on the perfect crystal, and any on an element, but not those behind its hull of competing phases."]}}